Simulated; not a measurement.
{"formula": "CuGaRhO4", "space_group": "Imma", "property": "relaxed structure and formation energy", "method": {"name": "r²SCAN+U (U = 3 eV on Cu)", "program": "dft", "known_error": "On oxides, oxysalts and halides of mono- and divalent Cu in our tests, each left out of the fit of its elements' energies, it missed measured formation enthalpies by 0.02 eV per atom on average. Its competing phases and elements may have used any of our builds. Put on one zero, their energies agreed within 0.13 meV per atom in nine of ten, but about one magnetic run in fifty ended in another state."}, "notes": ["A learned potential took the relaxation's first steps, and DFT finished it. No distortion of lower symmetry was looked for, except any that an order of spins or orbitals brings, so the crystal may be unstable against one.", "The hull is built from a list of measured and predicted phases of these elements, in the same method. Most of those were relaxed by a learned potential and then loosely by DFT, which in a few left the potential's cell as it was.", "The energies of the metals with a U, and of O₂, F₂ and Cl₂, each have a shift that is fitted to measured formation enthalpies.", "A label such as O1 counts that element's sites, in the structure's order.", "The formation energy is relative to Cu's fitted energy, α-Ga, fcc Rh and O₂'s fitted energy.", "Our list of phases has no other structure of this formula, so none was compared.", "Its gap is called direct or indirect in the zone of the magnetic cell, which is twice as large as the crystal's primitive cell and folds its bands.", "In our tests on ten oxides and oxychlorides of divalent Cu, the gap in r²SCAN with a U missed measured ones by 0.4 eV on average, and was from 1.0 too narrow to 0.4 too wide.", "r²SCAN+U can choose the wrong magnetic order, or give one to a crystal that really has none.", "Where Cu is beyond divalent, the gap and the moments can be false: r²SCAN with a U gave both to LaCuO₃, whose films are paramagnetic metals (Wang et al., arXiv:2504.07369, 2025)."], "caution": "Some of these results are doubtful; see the notes after them.", "values": {"formation_energy_eV_per_atom": -1.34, "energy_above_hull_meV_per_atom": 31, "band_gap_eV": 0.23, "gap_is_direct": false, "least_direct_gap_eV": 0.26, "density_g_per_cm3": 6.69, "volume_Å3_per_atom": 10.65, "magnetic_order": "antiferromagnetic", "kind_of_order_is_decided_in_this_method": true, "net_moment_μB_per_formula_unit": 0.0, "dimensions_of_bonding": 3, "is_polar": false, "nearest_neighbours_Å": {"Cu–O": 1.95, "Ga–O": 1.97, "Rh–O": 2.03}, "neighbours": {"Cu": "4 O (2 at 1.95 and 2 at 2.05 Å) [CuO₄ tetrahedron, angles 102 to 112°]", "Ga": "6 O (4 at 1.97 and 2 at 2.01 Å) [GaO₆ octahedron, angles 85 to 95°]", "Rh": "6 O (4 at 2.03 and 2 at 2.05 Å) [RhO₆ octahedron, angles 82 to 98°]", "O1": "2 Ga at 1.97 Å, 1 Cu at 2.05 Å and 1 Rh at 2.05 Å", "O2": "1 Cu at 1.95 Å, 1 Ga at 2.01 Å and 2 Rh at 2.03 Å"}, "shortest_distances_of_other_pairs_Å": {"Ga–Ga": 2.88, "Rh–Rh": 2.98, "Ga–Rh": 3.0, "Cu–Rh": 3.41, "Cu–Ga": 3.49, "Cu–Cu": 3.62}, "lowest_mixture_of_other_formulas": [{"formula": "Ga2O3", "space_group": "C2/m", "share_of_atoms": 0.357, "formation_energy_eV_per_atom": -2.176, "structure_is_from": "the Materials Project"}, {"formula": "CuRhO2", "space_group": "R-3m", "share_of_atoms": 0.286, "formation_energy_eV_per_atom": -0.882, "structure_is_from": "the Materials Project"}, {"formula": "RhO2", "space_group": "P4_2/mnm", "share_of_atoms": 0.214, "formation_energy_eV_per_atom": -1.055, "structure_is_from": "the Materials Project"}, {"formula": "CuO", "space_group": "C2/c", "share_of_atoms": 0.143, "formation_energy_eV_per_atom": -0.813, "structure_is_from": "the Materials Project"}], "energy_above_that_mixture_meV_per_atom": 31}, "structure": {"cell": {"a": 5.753, "b": 5.969, "c": 8.684}, "sites": [["Cu", "4e", 0, 0.25, 0.6231], ["Ga", "4c", 0.25, 0.25, 0.25], ["Rh", "4a", 0, 0, 0], ["O", "8h", 0, 0.0244, 0.2353], ["O", "8i", 0.2378, 0.25, 0.0187]], "relaxed_in": "r²SCAN+U (U = 3 eV on Cu)", "before_relaxation": {"source": "a calculated one from the Alexandria database", "space_group": "Imma", "cell": {"a": 5.957, "b": 6.082, "c": 8.584}, "sites": [["Cu", "4e", 0, 0.25, 0.6295], ["Ga", "4c", 0.25, 0.25, 0.25], ["Rh", "4a", 0, 0, 0], ["O", "8h", 0, 0.0273, 0.2389], ["O", "8i", 0.2307, 0.25, 0.0138]]}}, "notes_on_the_results": {"notes": ["Through its 4 O, Cu shares corners with 6 Ga and 6 Rh. Through its 6 O, Ga shares edges with 2 Ga and 4 Rh, and corners with 6 Cu. Through its 6 O, Rh shares edges with 4 Ga and 2 Rh, and corners with 6 Cu.", "Occupations of the d shells' natural orbitals, out of 1 for each spin, with U = 3 eV on Cu: Cu, majority 1.00 × 2, 0.99 × 3 and minority 1.00 × 2, 0.99 × 2, 0.41.", "The electrons with a U may settle in several states, and this is the lowest that a search found in this cell."]}, "run_times": {"relaxation_and_ground_state": ["The learned potential PET-MAD, first guess at the structure, which DFT may not use (14 atoms): 18 s on 4 vCPUs (AMD EPYC).", "r²SCAN+U single point, 8 runs: from 11 s (14 atoms, 5×5×5 k-mesh, light settings) to 45 s (14 atoms, 5×5×5 k-mesh, spin-polarised, light settings) on 4 vCPUs (Intel Xeon), summing to 4.1 min.", "r²SCAN+U single point, 11 runs (spin-polarised): from 13 s to 56 s (both of those: 28 atoms, 64 k-points, light settings) on 16 vCPUs, summing to 6.4 min.", "r²SCAN+U search for the lowest filling of the orbitals, 2 runs (spin-polarised, light settings): 27 s (28 atoms, 8 k-points) and 2.4 min (14 atoms, 16 k-points) on 4 vCPUs (Intel Xeon).", "r²SCAN+U relaxation, 3 runs (spin-polarised): from 40 s (14 atoms, 5×5×5 k-mesh, 11 steps) to 65 s (28 atoms, 150 k-points, 4 steps) on 16 vCPUs (Intel Xeon), summing to 2.4 min.", "r²SCAN+U single point with band energies, 3 runs (28 atoms, 150 k-points, spin-polarised): from 33 s (bands at 25 k-points) to 44 s (bands at 109 k-points) on 16 vCPUs (Intel Xeon), summing to 1.8 min.", "Together these used 3.3 vCPU-hours."]}}